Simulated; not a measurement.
{"formula": "ZrV2B2", "space_group": "I4/mmm", "property": "relaxed structure and formation energy", "method": {"name": "r²SCAN", "program": "dft", "known_error": "On alloys and other crystals with few anions or none in our tests, it missed measured formation enthalpies by 0.05 eV per atom and volumes by 1.5% on average. Its competing phases and elements may have used any of our builds. Put on one zero, their energies agreed within 0.13 meV per atom in nine of ten, but about one magnetic run in fifty ended in another state."}, "notes": ["A learned potential took the relaxation's first steps, and DFT finished it. No distortion of lower symmetry was looked for, except any that an order of spins or orbitals brings, so the crystal may be unstable against one.", "The hull is built from a list of measured and predicted phases of these elements, in the same method. Most of those were relaxed by a learned potential and then loosely by DFT, which in a few left the potential's cell as it was.", "In our tests the cohesive energies of 22 transition metals missed by 0.4 eV per atom on average, and a compound carries its elements' errors in proportion.", "The states at the Fermi level are averaged over about 0.1 eV.", "The formation energy is relative to ω-Zr (lower in r²SCAN than its usual form), bcc V and α-rhombohedral B.", "Our list of phases has no other structure of this formula, so none was compared."], "structure": {"cell": {"a": 3.417, "c": 9.969}, "sites": [["Zr", "2a", 0, 0, 0], ["V", "4d", 0, 0.5, 0.25], ["B", "4e", 0, 0, 0.4111]], "relaxed_in": "r²SCAN", "before_relaxation": {"source": "a calculated one from the Open Quantum Materials Database", "space_group": "I4/mmm", "cell": {"a": 3.413, "c": 9.992}, "sites": [["Zr", "2a", 0, 0, 0], ["V", "4d", 0, 0.5, 0.25], ["B", "4e", 0, 0, 0.4113]]}}, "values": {"formation_energy_eV_per_atom": -0.682, "energy_above_hull_meV_per_atom": 61, "cohesive_energy_eV_per_atom": 6.17, "band_gap_eV": 0.0, "states_at_fermi_level_per_eV_per_atom": 0.42, "unenhanced_sommerfeld_coefficient_mJ_per_K2_per_mol_of_atoms": 0.99, "density_g_per_cm3": 6.13, "volume_Å3_per_atom": 11.64, "magnetic_order": "none", "dimensions_of_bonding": 3, "is_polar": false, "nearest_neighbours_Å": {"B–B": 1.77, "V–B": 2.34, "Zr–B": 2.57}, "neighbours": {"Zr": "8 B at 2.57 Å, 8 V at 3.02 Å and 4 Zr at 3.42 Å", "V": "4 B at 2.34 Å, 4 V at 2.42 Å and 4 Zr at 3.02 Å [VB₄ tetrahedron, angles 94 to 118°]", "B": "1 B at 1.77 Å, 4 V at 2.34 Å and 4 Zr at 2.57 Å"}, "lowest_mixture_of_other_formulas": [{"formula": "V3B2", "space_group": "P4/mbm", "share_of_atoms": 0.667, "formation_energy_eV_per_atom": -0.796, "structure_is_from": "the Materials Project"}, {"formula": "ZrB2", "space_group": "P6/mmm", "share_of_atoms": 0.2, "formation_energy_eV_per_atom": -1.063, "structure_is_from": "the Materials Project"}, {"formula": "Zr", "share_of_atoms": 0.133}], "energy_above_that_mixture_meV_per_atom": 61}, "notes_on_the_results": {"notes": ["No lower state came from starting with parallel or opposed spins."]}, "run_times": {"relaxation_and_ground_state": ["The learned potential PET-OMat, first guess at the structure, which DFT may not use (5 atoms): 7 s on 4 vCPUs (AMD EPYC).", "r²SCAN single point, 11 runs: from 5 s (5 atoms, 576 k-points, light settings) to 16 s (10 atoms, 288 k-points, spin-polarised, light settings) on 4 vCPUs (AMD EPYC), summing to 1.9 min.", "r²SCAN relaxation (5 atoms, 800 k-points, 6 steps): 11 s on 4 vCPUs (AMD EPYC).", "r²SCAN single point with band energies (5 atoms, 800 k-points, bands at 348 k-points): 13 s on 4 vCPUs (AMD EPYC).", "Together these used 9.6 vCPU-minutes."]}}